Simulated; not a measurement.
{"formula": "YSc2Cu", "space_group": "Pnma", "property": "magnetic ground state among collinear orders", "method": {"name": "r²SCAN", "program": "dft", "known_error": "On metals with no moment on V to Ni or in an f shell in our tests, it told rightly whether a magnet has a net moment or is an antiferromagnet in 4 of 7, gave moments to 7 of 18 that have no magnetic order, and made weak magnets' moments several times too large. Its competing phases and elements may have used any of our builds. Put on one zero, their energies agreed within 0.13 meV per atom in nine of ten, but about one magnetic run in fifty ended in another state."}, "notes": ["The moments are spins alone, and a site's is that within a sphere whose radius is about 0.4 of its atom's shortest bond.", "r²SCAN can give a metal moments that are too large, or that the real one lacks, and can choose the wrong order."], "caution": "Some of these results are doubtful; see the notes after them.", "structure": {"cell": {"a": 6.544, "b": 9.554, "c": 5.971}, "sites": [["Y", "4c", 0.0204, 0.25, 0.13], ["Sc", "8d", 0.1806, 0.0568, 0.6804], ["Cu", "4c", 0.404, 0.25, 0.9145]], "relaxed_in": "r²SCAN", "starting_structure": "a calculated one from the Alexandria database"}, "values": {"magnetic_order": "antiferromagnetic", "kind_of_order_is_decided_in_this_method": true, "net_moment_μB_per_formula_unit": 0.0, "site_moments_μB": {"Sc": [0.2, -0.2]}, "list_of_orders": [{"order": "the ground state's order (spins opposed in all of the Sc–Sc pairs at 3.66 Å and none at 4.66 Å)", "energy_meV_per_magnetic_atom": -1.6}, {"order": "parallel spins", "energy_meV_per_magnetic_atom": 0}, {"order": "spins opposed in none of the Sc–Sc pairs at 3.66 Å and all at 4.66 Å (0.2 μB on only half of the Sc)", "energy_meV_per_magnetic_atom": 6.7}, {"order": "spins opposed in all of the Sc–Sc pairs at 3.66 Å and all at 4.66 Å (0.2 μB on only half of the Sc)", "energy_meV_per_magnetic_atom": 17.0}]}, "ground_state": {"method": "r²SCAN", "program": "dft", "energy_above_hull_meV_per_atom": 48}, "notes_on_the_results": {"notes": ["By their coarse meshes of k-points, the list's energies can be several meV off.", "Spins are parallel out to 3.38 Å, and opposed in all of the Sc–Sc pairs at 3.69 Å and in none at 4.62 Å. The spins form (010) layers 1.1 to 3.7 Å apart, two up and two down.", "This is the lowest state found from 35 collinear starts. The list's distances and energies, per Sc, are from rougher runs with fewer k-points, on the structure relaxed from parallel spins. With the two compared states relaxed and with the full k-points, this state lies 4.1 meV per Sc below parallel spins. The list leaves out the state without moments, which lies at +29."]}}